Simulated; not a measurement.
{"material": "amorphous SiO₂/largely crystalline HfO₂ with an oxide layer of 50% Al and 50% Po", "family": "dipole layers between amorphous silica and largely crystalline hafnia", "design": {"dopant": "Al", "codopant": "Po", "share": 50}, "added_cations_1e14_per_cm2": {"Al": 3.63, "Po": 3.63}, "method": "Learned potentials made this structure. NEP89 quenched the two films, and PET-MAD relaxed them, and then, with every mass set to 25 u, melted the middle of the stack at 5000 K, held it at 3200 K for 4.5 ps, cooled it to 1400 K in 9 ps and then to 100 K, and relaxed it. r²SCAN at 500 eV (PAW, Γ point, dipole correction) then relaxed it for up to 12 steps, towards 0.12 eV/Å. Atoms tagged 0 stayed where the potentials put them, and those tagged 2 moved as one body. The undoped stacks' and crystalline oxides' values were calculated beforehand in the DFT code, with the same PAW files. A threshold shift is the vacuum step of a blank, which is the same stack with a layer of HfO₂, less this stack's.", "check_against_measurements": "This method missed its check: for six elements, differences between mean shifts were 0.32 V off, where 0.25 was allowed and predicting no change gives 0.44. That supports a large change's direction, and not its size. The other quantities are unchecked. Measured with Al alone, in other stacks: +40 mV for each 10¹⁴/cm² (Suarez-Segovia et al., IEEE Electron Device Letters), and +0.12 V for 0.56 nm of its oxide (Zheng et al., IEEE Transactions on Electron Devices, 2022). No measured shift was compared for Po.", "limits": "There is no silicon channel, gate metal or fixed charge, and the layer was put at the interface by hand. The potentials have no explicit long-range electrostatics. PET-MAD's energies favour large dipoles more than r²SCAN's do, so it probably exaggerates differences between layers. The slab's free faces can set its gap. The melt's height is fixed by an assumed volume for each oxide, which the added thickness mostly repeats.", "note": "This is one small glass. Its step scatters from glass to glass by 0.6 to 1.2 V, depending on the layer, so only the mean of many is a prediction. A state's shares are as the DFT code divides it among the atoms, and another division would give other shares.", "zero_of_the_shifts": "The blank only adds HfO₂ to HfO₂, which should shift nothing, yet its vacuum step lies 0.26 ± 0.05 V from that of the stack with no layer, for an unknown cause. So the zero of these shifts is unsure by about that much, and those from the blank were mostly more negative than the measured ones.", "threshold_shift_of_all_cells_V": {"mean": -0.625, "standard_error": 0.078, "cells": 123, "mean_from_the_stack_with_no_layer": -0.358}, "r2SCAN": {"vacuum_step_hafnia_less_silica_eV": -0.614, "slab_gap_eV": 1.958, "highest_filled_state_shares": {"O": 0.94, "Si": 0.0, "Hf": 0.06, "Po": 0.0, "Al": 0.0}, "lowest_empty_state_shares": {"O": 0.45, "Si": 0.04, "Hf": 0.0, "Po": 0.51, "Al": 0.0}, "threshold_shift_V": -0.393, "largest_force_left_eV_per_angstrom": 0.078, "dopants": {"Al": {"effective_coordination_number": 4.14, "oxygen_bond_angstrom": 1.778, "share_of_its_oxygens_on_Si": 0.4, "share_of_its_oxygens_on_Hf": 0.4}, "Po": {"effective_coordination_number": 3.51, "oxygen_bond_angstrom": 2.041, "share_of_its_oxygens_on_Si": 0.47, "share_of_its_oxygens_on_Hf": 0.33}}, "Si_O_Si_bridges": 39, "oxygens_on_one_Si": 18, "O_O_bonds": 0}, "structure_from_the_learned_potentials": {"cell_angstrom": [10.5, 10.5, 29.0], "elements": "O Si O Si O O O O O O Si O Si O O O O Si O Si O O O Si O O Si O O O O Si Si Si O O Si O Si O O O O O O O Si Si Si O Si O Si Si O Si O O O O Si O Si Si O O O O O O Si O O Hf O O Hf Hf Hf Hf O Hf O O Hf O Hf Hf Hf Hf O Hf O O O Hf O O Hf Hf O O O O O O O O O O O Hf Hf O O O O O Hf O Hf Hf O Hf Hf O O O Hf O O O O O O O Hf O O O O O O O Po O O Po O Al O O O Al O O Al Po O O O Po O O O Al", "tags": "0111001110100100101001000110011000001110001100011101000001111011111110112112122221121222211112211221122221221212112122212112111222211211111212111111111111111111111111", "positions_angstrom": [[3.092, 1.121, 7.548], [9.941, 7.904, 11.687], [5.356, 5.986, 9.728], [6.354, 9.226, 10.818], [2.183, 6.984, 5.757], [3.866, 6.94, 7.798], [1.347, 2.223, 9.409], [10.479, 6.84, 10.57], [0.544, 7.927, 12.904], [9.058, 6.115, 8.466], [3.462, 10.192, 10.813], [5.565, 9.463, 7.39], [1.804, 0.98, 8.514], [0.586, 4.655, 9.0], [3.583, 2.873, 5.734], [0.832, 9.074, 6.396], [9.383, 3.291, 10.339], [8.568, 6.41, 6.956], [2.357, 10.386, 9.625], [7.041, 9.083, 7.952], [3.903, 4.361, 8.031], [6.775, 5.404, 16.354], [1.005, 6.893, 8.069], [4.42, 4.039, 6.517], [9.868, 6.897, 6.067], [6.054, 7.87, 11.616], [10.026, 8.96, 16.105], [9.535, 0.22, 5.388], [8.294, 2.97, 8.017], [1.248, 3.752, 11.336], [4.96, 9.83, 10.267], [8.001, 0.454, 5.92], [0.483, 0.132, 6.122], [3.167, 1.306, 5.943], [6.786, 10.088, 5.182], [8.024, 4.979, 6.333], [3.164, 5.153, 11.614], [4.229, 6.251, 12.116], [1.134, 3.886, 12.946], [7.524, 7.674, 7.198], [7.779, 2.079, 5.742], [0.487, 0.898, 7.569], [7.212, 8.856, 9.512], [6.654, 2.721, 10.122], [7.997, 10.326, 7.45], [5.934, 3.531, 6.724], [3.774, 6.914, 6.153], [8.208, 2.482, 9.572], [0.469, 3.421, 9.988], [8.544, 7.603, 12.337], [7.532, 3.424, 6.666], [3.814, 1.157, 11.532], [3.947, 5.738, 8.904], [5.308, 9.598, 5.793], [4.627, 8.132, 5.442], [0.841, 7.464, 6.545], [4.285, 0.281, 5.376], [8.63, 0.956, 9.916], [7.253, 10.271, 11.705], [9.809, 9.391, 11.014], [8.854, 0.164, 11.328], [4.343, 5.45, 5.689], [0.031, 6.159, 9.108], [5.629, 6.322, 11.299], [9.532, 1.031, 12.507], [2.249, 5.107, 12.973], [4.068, 3.799, 11.268], [2.81, 5.673, 10.09], [1.066, 8.333, 15.977], [1.712, 0.873, 5.311], [5.562, 6.41, 15.736], [10.122, 9.498, 17.677], [3.784, 3.098, 21.811], [6.652, 8.148, 18.384], [7.966, 4.848, 20.124], [8.985, 8.344, 23.765], [1.322, 8.3, 18.266], [10.282, 3.093, 23.394], [2.37, 8.346, 22.293], [5.034, 3.094, 23.395], [6.505, 10.094, 22.003], [6.545, 1.445, 18.725], [5.61, 7.703, 16.739], [9.034, 6.593, 21.808], [9.197, 10.012, 19.577], [8.984, 1.346, 23.765], [10.281, 6.593, 23.393], [10.283, 10.093, 23.394], [7.618, 1.344, 22.29], [1.446, 4.917, 18.427], [1.978, 10.285, 13.975], [3.846, 2.945, 19.722], [0.212, 6.522, 18.091], [9.034, 10.092, 21.808], [3.736, 8.347, 23.769], [6.954, 4.734, 18.381], [2.599, 8.439, 20.125], [3.735, 4.85, 23.769], [2.369, 4.847, 22.294], [3.921, 6.811, 19.711], [6.761, 5.455, 12.034], [0.926, 4.844, 23.816], [3.735, 1.347, 23.768], [8.985, 4.845, 23.766], [1.256, 6.596, 22.004], [1.557, 2.53, 13.628], [9.035, 3.094, 21.807], [6.178, 8.343, 23.813], [10.299, 1.115, 19.714], [6.507, 3.093, 22.005], [3.152, 3.69, 18.0], [5.033, 10.093, 23.394], [0.309, 0.959, 14.093], [5.66, 6.155, 19.044], [6.177, 1.343, 23.816], [4.02, 2.525, 15.642], [1.256, 3.094, 22.006], [1.256, 10.096, 22.005], [7.62, 4.844, 22.29], [7.999, 2.892, 18.192], [2.368, 1.345, 22.294], [9.415, 6.554, 19.724], [10.464, 8.367, 19.872], [7.618, 8.344, 22.29], [3.756, 10.263, 19.608], [2.6, 1.405, 20.132], [9.296, 4.619, 16.297], [3.784, 10.095, 21.81], [5.032, 6.593, 23.394], [6.505, 6.593, 22.003], [3.785, 6.597, 21.809], [8.112, 6.548, 18.094], [4.25, 5.48, 15.775], [0.927, 8.344, 23.817], [9.77, 10.09, 15.015], [7.87, 1.315, 20.219], [9.484, 2.91, 19.666], [5.6, 3.35, 18.816], [0.039, 4.808, 19.982], [0.927, 1.343, 23.818], [5.05, 8.634, 19.467], [6.177, 4.843, 23.816], [5.992, 6.956, 14.286], [7.405, 10.084, 18.279], [8.605, 3.878, 14.548], [2.702, 6.683, 18.172], [0.326, 3.192, 18.142], [3.363, 0.661, 16.193], [5.168, 1.235, 20.167], [0.593, 2.939, 16.448], [2.846, 4.876, 20.156], [9.875, 2.362, 15.282], [2.992, 9.047, 11.83], [7.372, 6.699, 13.226], [8.418, 5.932, 14.411], [1.615, 4.352, 16.204], [8.507, 6.248, 16.248], [5.405, 2.426, 11.756], [4.642, 0.833, 17.858], [1.46, 1.378, 16.178], [7.889, 8.216, 20.124], [2.29, 8.351, 13.727], [8.819, 7.921, 16.029], [10.14, 4.363, 13.304], [2.603, 9.881, 17.931], [3.366, 4.059, 16.248]]}, "structure_after_r2SCAN": {"cell_angstrom": [10.5, 10.5, 29.0], "elements": "O Si O Si O O O O O O Si O Si O O O O Si O Si O O O Si O O Si O O O O Si Si Si O O Si O Si O O O O O O O Si Si Si O Si O Si Si O Si O O O O Si O Si Si O O O O O O Si O O Hf O O Hf Hf Hf Hf O Hf O O Hf O Hf Hf Hf Hf O Hf O O O Hf O O Hf Hf O O O O O O O O O O O Hf Hf O O O O O Hf O Hf Hf O Hf Hf O O O Hf O O O O O O O Hf O O O O O O O Po O O Po O Al O O O Al O O Al Po O O O Po O O O Al", "tags": "0111001110100100101001000110011000001110001100011101000001111011111110112112122221121222211112211221122221221212112122212112111222211211111212111111111111111111111111", "positions_angstrom": [[3.092, 1.121, 7.548], [9.945, 7.888, 11.638], [5.345, 5.972, 9.74], [6.372, 9.218, 10.813], [2.183, 6.984, 5.757], [3.866, 6.94, 7.798], [1.333, 2.203, 9.435], [10.517, 6.804, 10.559], [0.509, 7.969, 12.881], [9.058, 6.115, 8.466], [3.486, 10.183, 10.79], [5.565, 9.463, 7.39], [1.804, 0.98, 8.514], [0.569, 4.626, 8.946], [3.583, 2.873, 5.734], [0.832, 9.074, 6.396], [9.374, 3.294, 10.344], [8.568, 6.41, 6.956], [2.372, 10.389, 9.611], [7.041, 9.083, 7.952], [3.903, 4.361, 8.031], [6.948, 5.406, 16.316], [1.005, 6.893, 8.069], [4.42, 4.039, 6.517], [9.868, 6.897, 6.067], [6.056, 7.869, 11.608], [10.204, 8.992, 16.072], [9.535, 0.22, 5.388], [8.294, 2.97, 8.017], [1.25, 3.829, 11.295], [4.987, 9.825, 10.248], [8.001, 0.454, 5.92], [0.483, 0.132, 6.122], [3.167, 1.306, 5.943], [6.786, 10.088, 5.182], [8.024, 4.979, 6.333], [3.118, 5.196, 11.594], [4.193, 6.287, 12.099], [1.136, 3.923, 12.912], [7.524, 7.674, 7.198], [7.779, 2.079, 5.742], [0.487, 0.898, 7.569], [7.226, 8.846, 9.504], [6.633, 2.707, 10.151], [7.997, 10.326, 7.45], [5.934, 3.531, 6.724], [3.774, 6.914, 6.153], [8.191, 2.489, 9.578], [0.456, 3.42, 9.974], [8.537, 7.549, 12.246], [7.532, 3.424, 6.666], [3.878, 1.179, 11.467], [3.947, 5.738, 8.904], [5.308, 9.598, 5.793], [4.627, 8.132, 5.442], [0.841, 7.464, 6.545], [4.285, 0.281, 5.376], [8.622, 0.965, 9.908], [7.279, 10.258, 11.702], [9.792, 9.36, 10.937], [8.872, 0.146, 11.3], [4.343, 5.45, 5.689], [0.038, 6.137, 9.093], [5.608, 6.331, 11.315], [9.601, 0.985, 12.473], [2.194, 5.19, 12.949], [4.03, 3.826, 11.305], [2.789, 5.698, 10.06], [1.212, 8.328, 15.793], [1.712, 0.873, 5.311], [5.715, 6.414, 15.736], [10.385, 9.479, 17.641], [4.056, 3.097, 21.759], [6.893, 8.164, 18.363], [8.226, 4.84, 20.054], [9.257, 8.343, 23.713], [1.569, 8.294, 18.279], [10.553, 3.092, 23.341], [2.642, 8.345, 22.24], [5.305, 3.093, 23.343], [6.777, 10.093, 21.951], [6.79, 1.444, 18.662], [5.799, 7.697, 16.742], [9.306, 6.592, 21.755], [9.445, 10.032, 19.548], [9.256, 1.345, 23.713], [10.553, 6.592, 23.341], [10.555, 10.092, 23.342], [7.89, 1.343, 22.238], [1.676, 4.922, 18.374], [2.058, 10.294, 13.931], [4.091, 2.939, 19.667], [0.445, 6.548, 18.043], [9.305, 10.092, 21.756], [4.008, 8.346, 23.716], [7.189, 4.726, 18.335], [2.836, 8.442, 20.061], [4.007, 4.849, 23.717], [2.641, 4.846, 22.242], [4.168, 6.798, 19.668], [6.709, 5.421, 12.056], [1.198, 4.843, 23.763], [4.007, 1.346, 23.716], [9.257, 4.844, 23.714], [1.528, 6.595, 21.952], [1.649, 2.574, 13.552], [9.307, 3.093, 21.755], [6.45, 8.342, 23.761], [10.554, 1.119, 19.658], [6.779, 3.092, 21.952], [3.347, 3.623, 17.929], [5.305, 10.092, 23.342], [0.419, 0.989, 14.036], [5.901, 6.132, 19.03], [6.449, 1.342, 23.764], [4.235, 2.502, 15.52], [1.528, 3.093, 21.954], [1.528, 10.095, 21.953], [7.892, 4.843, 22.238], [8.234, 2.886, 18.122], [2.64, 1.344, 22.242], [9.652, 6.561, 19.678], [10.711, 8.375, 19.853], [7.89, 8.343, 22.238], [4.007, 10.26, 19.549], [2.862, 1.394, 20.066], [9.483, 4.714, 16.324], [4.056, 10.094, 21.758], [5.304, 6.592, 23.341], [6.777, 6.592, 21.951], [4.057, 6.596, 21.757], [8.326, 6.565, 18.046], [4.423, 5.463, 15.765], [1.199, 8.343, 23.765], [9.906, 10.172, 15.046], [8.125, 1.326, 20.151], [9.719, 2.912, 19.617], [5.827, 3.342, 18.726], [0.296, 4.825, 19.927], [1.199, 1.342, 23.765], [5.289, 8.622, 19.434], [6.449, 4.842, 23.763], [6.095, 6.975, 14.279], [7.65, 10.079, 18.226], [8.727, 3.902, 14.665], [2.938, 6.681, 18.126], [0.538, 3.2, 18.089], [3.583, 0.645, 16.133], [5.423, 1.226, 20.099], [0.837, 2.904, 16.416], [3.104, 4.87, 20.082], [10.049, 2.392, 15.296], [3.014, 9.066, 11.824], [7.433, 6.64, 13.206], [8.527, 5.935, 14.383], [1.822, 4.336, 16.135], [8.664, 6.315, 16.206], [5.369, 2.481, 11.76], [4.874, 0.832, 17.773], [1.691, 1.364, 16.138], [8.14, 8.214, 20.068], [2.254, 8.342, 13.707], [8.97, 7.984, 15.995], [10.116, 4.296, 13.254], [2.846, 9.857, 17.843], [3.569, 4.012, 16.189]]}, "run_times": ["melt and quench of 2 cells with the learned potential PET-MAD, 64 runs (166 atoms): 2,505 to 5,119 s each on 4 vCPUs (AMD EPYC, Intel Xeon).", "r²SCAN relaxation, 127 runs (166 atoms): 404 to 3,787 s each on 16 vCPUs (AMD EPYC, Intel Xeon).", "HSE06 single point, 4 runs (166 atoms): 652 to 1,815 s each on 16 vCPUs (AMD EPYC, Intel Xeon)."]}